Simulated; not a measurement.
{"formula": "CaNiPaS4", "space_group": "P2_1/m", "property": "orbital make-up of the electronic states", "method": {"name": "r²SCAN, with Löwdin's projections of the states", "program": "our DFT code", "known_error": "In our tests on 61 crystals, our DFT code and VASP agreed within 0.05 eV on a centre and 1 point on a share nine times in ten, but another choice of orbitals often changes a share by 10 to 60% of itself, and typically moves a centre by 0.1 eV, or by 0.3 for an early metal's d and 0.7 for a metal's p."}, "notes": ["Our DFT code projects the states on free atoms' orbitals, made orthogonal by Löwdin's method, and our own script averages over energy, so counts and shares are approximate.", "A shell's centre is the mean energy of the middle 80% of its filled states, over all its element's atoms, and its marks are the means around their 10% and 90% points. Its count includes its share of the bonds, so a formally empty shell has one too.", "Energies are from the Fermi level, and states are counted down to −12 eV, or −17 for Pa 6d and S 3p. A shell may have gaps between its marks, so its centre is a mean and needn't be a level. Weight in a distant band can pull a mark far out, and the centre too.", "In reality the 5f states of Pa are much changed by spin–orbit coupling and by correlation, which are left out, so their figures are only a rough guide.", "Densities of states are of both spins, and are converged to about 5%, except beside narrow peaks and in dips. Those at the Fermi level are averaged over about 0.1 eV, so beside a steep edge they take in its tail.", "The rest of the states lies in shells that aren't named, such as most elements' outer s, or in no orbital, as between the atoms. Most metals' empty p shells aren't projected on, so their neighbours' counts and shares take in part of that weight.", "The empty d shell of Ca is projected on for the shares, and not for the counts.", "The d shells of Ca and Pa are wide enough to take in part of the neighbours' states, so their weight in the filled states and at the Fermi level can be too high.", "The remaining notes are on the crystal's structure and ground state.", "Few compounds of Pa have been made, so a missing competing phase is likelier than usual.", "r²SCAN puts the filled 5f levels of protactinium too high and the empty ones too low, which can close a gap."], "structure": {"cell": {"a": 6.374, "b": 5.793, "c": 7.829, "beta": 106.37}, "sites": [["Ca", "2e", 0.2374, 0.25, 0.4396], ["Ni", "2e", 0.7361, 0.25, 0.8322], ["Pa", "2e", 0.2456, 0.25, 0.9381], ["S", "2e", 0.9327, 0.25, 0.1058], ["S", "2e", 0.9336, 0.25, 0.6341], ["S", "4f", 0.4866, 0.5112, 0.7621]], "relaxed_in": "r²SCAN", "starting_structure": "a calculated one from the Alexandria database"}, "values": {"filled_shells": {"Ni 3d": {"electrons_per_atom": 8.7, "centre_eV": -1.88, "lower_mark_eV": -4.3, "upper_mark_eV": -0.5}, "Pa 6d": {"electrons_per_atom": 2.8, "centre_eV": null, "lower_mark_eV": null, "upper_mark_eV": -1.4}, "Pa 5f": {"electrons_per_atom": 1.7, "centre_eV": -1.83, "lower_mark_eV": -4.4, "upper_mark_eV": -0.3}, "S 3p": {"electrons_per_atom": 4.6, "centre_eV": -3.83, "lower_mark_eV": -5.7, "upper_mark_eV": -1.5}}, "states_at_the_fermi_level_per_eV_per_atom": 0.22, "mean_states_per_eV_per_atom_in_ranges_from_the_fermi_level": {"−1.5 to 0 eV": 0.81, "−0.3 to 0 eV": 0.31, "0 to 0.3 eV": 0.26, "0 to 1.5 eV": 1.27}, "shares_at_the_fermi_level_percent": {"Pa 5f": 31, "Ni 3d": 31, "S 3p": 30, "Pa 6d": 3, "Ca 3d": 1, "the rest": 4}, "states_at_the_fermi_level_per_eV_per_atom_of_its_element": {"Ca 3d": 0.017, "Ni 3d": 0.48, "Pa 6d": 0.05, "Pa 5f": 0.48, "S 3p": 0.12}}, "ground_state": {"method": "r²SCAN", "program": "our DFT code", "energy_above_hull_meV_per_atom": 66, "magnetic_order": "none"}, "notes_on_the_results": {"notes": ["Part of Pa 6d lies far down, among the s bands, which pull its lower mark down to −13.6 eV, and can pull its centre too, which comes out at −5.55 eV, so neither is given as a value.", "Within 1.5 eV of the Fermi level the density of states, per eV and atom and averaged over about 0.1 eV, is highest (2.03) at +1.45 eV. Within 1.5 eV of the Fermi level it is lowest (0.22) at the Fermi level."]}, "run_times": {"this_property": ["Our DFT code, r²SCAN single point with density of states, 2 runs (14 atoms, 180 k-points, 1,188-point k-mesh for the density of states): 95 s to 1.9 min each on 16 vCPUs (Intel Xeon).", "Of these, the runs added for the analysis of the shells (methods run: r²SCAN) used 30 vCPU-minutes.", "Of these, the runs added for the analysis of the Fermi level (methods run: r²SCAN) used 25 vCPU-minutes.", "A calculation may also rest on runs that weren't added for it."]}}